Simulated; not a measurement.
{"reaction": "Li(dmap) + H2O → Li(OH) + Hdmap", "what": "Exchange of dmap in (1-dimethylamino-2-propoxo)lithium with H2O, in the gas", "ligands": {"dmap": "1-dimethylamino-2-propoxo", "OH": "hydroxo"}, "about": "Each species is calculated as one uncharged molecule in vacuum, in its lowest form found, whatever its form in a real solid, liquid or vapour. Molecules are chosen to fill series, and some have never been made.", "series": ["Exchange of dmap in M(dmap) with H2O, in the gas", "Exchange of X in LiX with H2O, in the gas"], "method": {"program": "The DFT code, in Gaussian basis sets, with all electrons and scalar relativity (X2C).", "structures": "Shapes, conformers and spins were searched with the learned potential OrbMol-v2. The lowest few of each spin were then relaxed in PBE0-D3(BJ), which also gave the harmonic vibrations. That used x2c-TZVPPall on C and H, and the energies' basis on other atoms.", "energies": "Single points on those structures, each with a search for lower electronic states, in x2c-TZVPPall (quadruple zeta from K on) with added diffuse functions, and with no counterpoise correction. Open shells are unrestricted, and so is a singlet where that lowers it. Each species has the spin that is lowest in ωB97M-V, which is the main method. ωB97M(2) is a double hybrid.", "CCSD(T)": "On restricted Hartree–Fock orbitals, in x2c-TZVPPall, plus MP2's change on going to x2c-QZVPPall with added diffuse functions. Hf to Hg instead have cc-pwCVTZ-PP and cc-pwCVQZ-PP, with core potentials. The valence is correlated, with any shells just under it, and the rest is frozen. It isn't extrapolated to a complete basis.", "thermal_terms": "An ideal gas at 1 bar, of rigid rotors with PBE0-D3(BJ)'s unscaled harmonic vibrations. The entropy of modes under about 100 cm⁻¹ is damped by Grimme's formula. Only one conformer counts, so entropies and free energies of floppy molecules are rough. All the methods share these terms, and the spin–orbit shift.", "charges_and_bond_orders": "Intrinsic charges and spin populations come from the DFT code's own form of intrinsic atomic orbitals, and bond orders are Wiberg–Mayer indices in similar orbitals.", "spin_orbit_coupling": "Only degenerate radicals' first-order lowering is counted, from their PBE0 orbitals, or for a free atom from the DFT code's built-in PBE atom."}, "check_against_measurements": "This reaction counts as unchecked, as the check had too few cases like it. On 30 measured exchange enthalpies (nearly all the mean, per ligand, of replacing all of a centre's halides, methyls or hydrides with HF or water), ωB97M-V is off by a mean of 5 kJ/mol (11%), and passes the marks that were set beforehand.", "check_of_the_search": "Of 139 random reactions that were searched again, with 2.5 times the effort and other random starts, 0 of 263 species and 2 of 32 saddles came out over 4 kJ/mol lower. The largest fall in a barrier was 41 kJ/mol (13%). The reaction enthalpies moved by a mean of 0.1 kJ/mol (0.04%). That leaves out 1 whose repeat hadn't ended.", "products_less_reactants": {"enthalpy_at_298_K_kJ_per_mol": {"ωB97M-V": 42.1, "PBE0-D3(BJ)": 47.6, "r²SCAN-D4": 45.3, "ωB97M(2)": 44.1, "CCSD(T)": 47.5}, "agreement": "The 5 values agree on its sign. They span 5 kJ/mol, or 13% of ωB97M-V's.", "its_parts_kJ_per_mol": {"ωB97M-V electronic energy": 38.5, "spin–orbit shift": 0.0, "PBE0-D3(BJ) zero-point energy": 4.1, "heating to 298 K": -0.5}, "PBE0-D3(BJ)_entropy_at_298_K_J_per_mol_K": 13, "ωB97M-V_Gibbs_energy_at_1_bar_kJ_per_mol": {"298 K": 38, "500 K": 36, "700 K": 34}, "D3(BJ)_dispersion's_part_of_PBE0's_value_kJ_per_mol": 5.0}, "barrier": {"path": "One step, in the reactant's spin, in which one molecule of the co-reactant binds to the centre, and passes a hydrogen to the leaving ligand's donor atom. No other mechanism was searched, and one may be faster. Any complex of the two reactants isn't calculated here. Where a Lewis acid meets a base such as NH3 or H2O, the barrier from their complex can be higher by 100 kJ/mol or more.", "search": "It's the lowest found in 16 tries with the learned potential OrbMol-v2, refined in PBE0-D3(BJ). Only the potential's own saddle, which lies close by, was followed downhill to both sides.", "check_against_measurements": "This kind of step is unchecked, as the check had no such case. A check on 9 measured activation energies (of β-hydride elimination from alkyls of B, Al and Ga, and of the decay of SiH4, Si2H6 and GeH4) missed its marks, as only 5 gave a saddle in PBE0. With ωB97M-V added for such saddles, 9 of the same cases give one, and ωB97M-V is off by a mean of 10 kJ/mol (6.3%), and most on Si2H6, whose saddle lies under its products. Its changes between like molecules are 83% off, and too few are clear for a verdict.", "notes": ["The saddle lies below the separate reactants, which first bind to each other.", "In enthalpy the saddle lies below the separate products, so parting those takes more than this barrier."], "from_the_separate_reactants_to_the_saddle_without_tunnelling": {"enthalpy_at_298_K_kJ_per_mol": {"ωB97M-V": -85.2, "PBE0-D3(BJ)": -91.5, "r²SCAN-D4": -94.4, "ωB97M(2)": -83.9, "CCSD(T)": -84.8}, "agreement": "The 5 values agree on its sign. They span 10 kJ/mol, or 12% of ωB97M-V's.", "its_parts_kJ_per_mol": {"ωB97M-V electronic energy": -80.8, "spin–orbit shift": 0.0, "PBE0-D3(BJ) zero-point energy": 0.7, "heating to 298 K": -5.0}, "PBE0-D3(BJ)_entropy_at_298_K_J_per_mol_K": -153, "ωB97M-V_Gibbs_energy_at_1_bar_kJ_per_mol": {"298 K": -40, "500 K": -8, "700 K": 23}, "D3(BJ)_dispersion's_part_of_PBE0's_value_kJ_per_mol": -6.8}, "saddle_in_PBE0-D3(BJ)": {"imaginary_wavenumber_cm⁻¹": 560, "breaking": [{"bond": "O–H", "length_Å": 1.195, "order": 0.45}, {"bond": "Li–O", "length_Å": 1.896, "order": 0.1}], "forming": [{"bond": "O–H", "length_Å": 1.221, "order": 0.41}, {"bond": "Li–O", "length_Å": 1.835, "order": 0.14}], "moving_hydrogen's_intrinsic_charge_e": 0.35, "centre's_intrinsic_charge_e": 0.85, "atoms_Å": "Li 0.000 0.000 0.000; O -0.009 0.838 -1.701; C 0.573 -0.051 -2.599; C 1.115 0.674 -3.818; C 1.704 -0.816 -1.911; N 1.284 -1.459 -0.660; C 0.415 -2.602 -0.919; C 2.447 -1.887 0.100; H -0.175 -0.783 -2.951; H 0.304 1.205 -4.317; H 1.860 1.412 -3.511; H 1.574 -0.013 -4.533; H 2.483 -0.090 -1.658; H 2.149 -1.561 -2.591; H -0.507 -2.275 -1.398; H 0.911 -3.347 -1.558; H 0.149 -3.079 0.025; H 3.046 -2.628 -0.450; H 2.132 -2.338 1.042; H 3.085 -1.030 0.319; O -1.773 -0.099 -0.462; H -1.082 0.446 -1.270; H -2.617 0.328 -0.343"}}, "rates": {"method": "Transition-state theory for this one path, with no tunnelling or recrossing, for a free precursor molecule in 100 Pa of the co-reactant. It's capped where the step or its reverse would outrun the collisions of hard spheres 5 Å across. Where the two bind by over about 90 kJ/mol, most of the precursor can be held as their complex, and reacts more slowly than this. It's the forward rate alone, in the high-pressure limit, so a small molecule at a reactor's pressure can be far slower, and a surface far faster. The rates aren't checked against measurements, and an error of 10 kJ/mol changes one 8-fold at 300 °C. The methods share their entropies, whose error can be tenfold too, and isn't in the spread.", "200 °C": {"log10_of_the_rate_per_s": {"ωB97M-V": 3.0, "PBE0-D3(BJ)": 2.3, "r²SCAN-D4": 2.6, "ωB97M(2)": 2.7, "CCSD(T)": 2.4}, "spread_across_methods_in_powers_of_ten": 0.6, "in_ωB97M-V": {"set_by": "the products' parting", "ΔH_kJ_per_mol": 42, "log10_of_the_prefactor_of_exp(−ΔH/RT)_per_s": 7.6}}, "300 °C": {"log10_of_the_rate_per_s": {"ωB97M-V": 3.7, "PBE0-D3(BJ)": 3.2, "r²SCAN-D4": 3.4, "ωB97M(2)": 3.5, "CCSD(T)": 3.2}, "spread_across_methods_in_powers_of_ten": 0.5, "in_ωB97M-V": {"set_by": "the products' parting", "ΔH_kJ_per_mol": 42, "log10_of_the_prefactor_of_exp(−ΔH/RT)_per_s": 7.6}}, "400 °C": {"log10_of_the_rate_per_s": {"ωB97M-V": 4.2, "PBE0-D3(BJ)": 3.8, "r²SCAN-D4": 4.0, "ωB97M(2)": 4.1, "CCSD(T)": 3.8}, "spread_across_methods_in_powers_of_ten": 0.4, "in_ωB97M-V": {"set_by": "the products' parting", "ΔH_kJ_per_mol": 43, "log10_of_the_prefactor_of_exp(−ΔH/RT)_per_s": 7.5}}}, "species": [{"species": "Li(dmap)", "name": "(1-dimethylamino-2-propoxo)lithium", "formula": "C5H12LiNO", "spin": "singlet", "starts_relaxed": {"by the learned potential": 24, "by DFT, until clearly higher": 1}, "in_PBE0-D3(BJ)": {"bonds_to_the_centre": [{"ligand": "dmap", "count": 1, "binds": "by 2 of its 2 possible donor atoms", "distances_Å": {"Li–O": 1.695, "Li–N": 2.028}, "sum_of_those_bonds'_orders": 0.29, "ligand's_intrinsic_charge_e": -0.87}], "angles_degrees": {"N–Li–O": [96]}, "centre's_charge_e": {"intrinsic": 0.87, "Bader": 0.9}, "dipole_moment_D": 5.51, "highest_filled_level_eV": -5.41, "orbital_gap_eV": 4.78, "zero_point_energy_kJ_per_mol": 452.7, "entropy_at_298_K_J_per_mol_K": 387, "strongest_harmonic_infrared_bands_[cm⁻¹,km/mol]": [[767, 103], [1178, 84], [2826, 116], [2988, 116], [3085, 57]], "atoms_Å": "Li 0.000 0.000 0.000; O -0.293 0.494 -1.595; C 0.415 -0.276 -2.472; C 1.006 0.532 -3.622; C 1.563 -1.011 -1.755; N 1.128 -1.615 -0.482; C 0.189 -2.703 -0.721; C 2.274 -2.104 0.265; H -0.224 -1.057 -2.942; H 0.198 1.029 -4.161; H 1.670 1.306 -3.227; H 1.565 -0.090 -4.329; H 2.336 -0.274 -1.510; H 2.024 -1.781 -2.397; H -0.688 -2.326 -1.246; H 0.641 -3.501 -1.328; H -0.126 -3.136 0.231; H 2.814 -2.890 -0.282; H 1.949 -2.519 1.222; H 2.969 -1.286 0.458"}}, {"species": "H2O", "name": "water", "formula": "H2O", "smiles": "O", "spin": "singlet"}, {"species": "Li(OH)", "name": "hydroxolithium", "formula": "HLiO", "spin": "singlet", "starts_relaxed": {"by the learned potential": 8, "by DFT, until clearly higher": 3}, "in_PBE0-D3(BJ)": {"bonds_to_the_centre": [{"ligand": "OH", "count": 1, "distances_Å": {"Li–O": 1.579}, "bond_order": 0.28, "relaxed_force_constant_N_per_m": 267, "ligand's_intrinsic_charge_e": -0.94}], "centre's_charge_e": {"intrinsic": 0.94, "Bader": 0.91}, "dipole_moment_D": 4.5, "highest_filled_level_eV": -6.29, "orbital_gap_eV": 5.39, "zero_point_energy_kJ_per_mol": 33.9, "entropy_at_298_K_J_per_mol_K": 211, "strongest_harmonic_infrared_bands_[cm⁻¹,km/mol]": [[326, 271], [958, 176], [4064, 37]], "atoms_Å": "Li 0.000 0.000 0.000; O -0.217 1.065 -1.145; H -0.348 1.704 -1.832"}}, {"species": "Hdmap", "name": "1-dimethylamino-2-propanol", "formula": "C5H13NO", "smiles": "C[C@H](O)CN(C)C", "spin": "singlet"}], "run_times": ["search over shapes, conformers and spins, with the learned potential OrbMol-v2, 4 runs (3 to 20 atoms): 13 to 134 s each on 4 vCPUs (AMD EPYC).", "PBE0-D3(BJ) relaxations and vibrations, in the DFT code, 2 runs (20 atoms): 37 to 97 s each on 8 vCPUs (AMD EPYC).", "single points in four functionals, with PBE0's charges and bond orders, in the DFT code, 3 runs (20 to 23 atoms): 79 to 138 s each on 8 vCPUs (AMD EPYC).", "PBE0-D3(BJ) relaxations and vibrations, in the DFT code, 2 runs (3 atoms): 7 to 29 s each on 4 vCPUs (AMD EPYC).", "single points in four functionals, with PBE0's charges and bond orders, in the DFT code, 2 runs (3 atoms): 13 to 19 s each on 4 vCPUs (AMD EPYC).", "CCSD(T) in a triple-zeta basis, and MP2 in a quadruple-zeta one, in the DFT code, 2 runs (20 atoms): 149 to 254 s each on 16 vCPUs (AMD EPYC).", "CCSD(T) in a triple-zeta basis, and MP2 in a quadruple-zeta one, in the DFT code, 2 runs (3 atoms): 3 to 8 s each on 4 vCPUs (AMD EPYC).", "search for the saddle point, with the learned potential OrbMol-v2 (23 atoms): 686 s on 4 vCPUs (AMD EPYC).", "PBE0-D3(BJ) saddle search and vibrations, in the DFT code (23 atoms): 133 s on 8 vCPUs (AMD EPYC).", "CCSD(T) in a triple-zeta basis, and MP2 in a quadruple-zeta one, in the DFT code (23 atoms): 372 s on 32 vCPUs (AMD EPYC)."]}